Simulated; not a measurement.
{"formula": "BaMg5Bi4", "space_group": "P-3m1", "property": "point defect", "of": {"defect": "interstitial Mg"}, "method": {"name": "r²SCAN+rVV10 supercell at one k-point, searched from several starting structures in PBEsol, corrected for its size, and set against HSE06's band edges", "program": "VASP 6.6.1, with our DFT code for the band edges and the permittivity, and pydefect 0.10.1 for the correction"}, "notes": ["Charges from +2 to 0 were calculated, in a supercell of 60 atoms whose images lie 9.5 Å apart. There, at one mean-value k-point, away from Γ, VASP relaxed six defect structures with PBEsol, and then, with r²SCAN+rVV10, the best at each charge that the defect held. A relaxation stops, often at its first step in the second functional, once it is predicted to gain under 4 meV more in the first or 8 meV in the second, and that gain is counted. One that runs out of steps may have up to 50 meV left. The size correction (after Kumagai and Oba) uses a static permittivity of 23 to 24 by axis.", "Only its likeliest places were calculated, so a lower one may have been missed. Only the nearest neighbours are listed, so longer bonds may be left out.", "The remaining notes are on the crystal's structure and ground state.", "Without spin–orbit coupling, the gap in r²SCAN+rVV10 of a compound of Pb, Bi or Po can be far wider than the real one, as it is in PbTe and Bi₂Te₃.", "With spin–orbit coupling a gap in r²SCAN+rVV10 is usually too narrow, so it needn't be nearer the real one than the gap without."], "caution": "Some of these results are doubtful; see the notes after them.", "structure": {"cell": {"a": 4.756, "c": 15.643}, "sites": [["Ba", "1a", 0, 0, 0], ["Mg", "1b", 0, 0, 0.5], ["Mg", "2d", "1/3", "2/3", 0.2048], ["Mg", "2d", "1/3", "2/3", 0.67], ["Bi", "2d", "1/3", "2/3", 0.3962], ["Bi", "2d", "1/3", "2/3", 0.8581]], "relaxed_in": "r²SCAN+rVV10", "starting_structure": "a calculated one, made by putting other elements into a structure from the Materials Project or the Crystallography Open Database and relaxing it with the learned potential PET-OMat"}, "values": {"host_band_gap_eV": 0.59, "stable_charges": [2, 1, 0], "further_charges_may_be_stable": true, "transition_levels": [{"charges": "+2/+1", "above_valence_band_eV": 0.56, "below_conduction_band_eV": 0.03, "kind": "shallow donor"}, {"charges": "+1/0", "above_valence_band_eV": 0.58, "below_conduction_band_eV": 0.01, "kind": "shallow donor"}], "formation_energy_with_fermi_level_at_valence_band_top_eV": {"+2": -0.18, "+1": 0.39, "0": 0.97}, "formation_energy_with_fermi_level_in_mid_gap_eV": 0.41, "growth_for_these_energies": {"favours_the_defect": "most", "chemical_potentials_from_elements_at_0_K_eV": {"Mg": 0.0}, "in_equilibrium_with": ["the phases into which the crystal would decompose, in its place", "elemental Mg"]}, "opposite_growth": {"chemical_potentials_from_elements_at_0_K_eV": {"Mg": -0.52}, "in_equilibrium_with": ["the phases into which the crystal would decompose, in its place", "elemental Bi", "solid Mg₃Bi₂ from the Materials Project"], "adds_to_formation_energy_eV": 0.52}}, "ground_state": {"method": "r²SCAN+rVV10", "program": "our DFT code", "energy_above_hull_meV_per_atom": 7, "magnetic_order": "none"}, "notes_on_the_results": {"notes": ["Aligned by the mean electrostatic potential, HSE06's valence-band top lies 0.15 eV below r²SCAN+rVV10's, and its conduction-band bottom 0.02 eV below r²SCAN+rVV10's, whose gap is 0.46 eV with the supercell's settings. Spin–orbit coupling is left out, and may narrow that gap by up to about 1 eV. Unless it is said below, a deep level stays put while those edges move, so its depth changes by that edge's shift.", "The level (+2/+1) is shallow: no deeper state of its electron was found by a search that began in PBEsol, and a hydrogen-like model with a calculated band mass of 0.3 free-electron masses binds it by roughly 0.029 eV. The level (+1/0) is shallow: no deeper state of its electron was found by a search that began in PBEsol, and a hydrogen-like model with a calculated band mass of 0.3 free-electron masses binds it by under 0.01 eV.", "At a charge of +2, it has 7 Mg at 3.07 to 3.78 Å, 6 Bi at 3.26 to 3.34 Å and 1 Ba at 4.25 Å.", "These energies put the crystal 7 meV per atom above its competing phases of other formulas, which is within the functional's error, so it is taken as level with them, which narrows the chemical potentials' range or fixes them.", "No run was made at a negative charge, since the search stops where PBEsol shows no level of the defect's own for more electrons, so such a state isn't ruled out.", "With the Fermi level less than 0.09 eV above the valence-band top its energy is below zero, so it would form until it had pushed the Fermi level back."], "on_the_method": {"known_error": "This sort of defect wasn't checked systematically, but donors' levels deeper than 0.1 eV were 0.4 eV from measured ones on average, and anion vacancies' 0.6 eV; formation energies were 0.5 eV off for Schottky and Frenkel pairs, nearly all in halides, and a like calculation of neutral oxygen vacancies was 0.8 eV off."}}, "run_times": {"this_property": ["Our DFT code, r²SCAN single point, 2 runs (10 atoms): 6 s (36 k-points) and 8 s (144 k-points) on 4 vCPUs (AMD EPYC).", "Our DFT code, r²SCAN single point with band energies (10 atoms, 98 k-points, bands at 76 k-points): 11 s on 16 vCPUs (AMD EPYC).", "Our DFT code, r²SCAN single point with band energies, 3 runs (10 atoms, 98 k-points): from 8 s (bands at 5 k-points) to 12 s (bands at 26 k-points) on 4 vCPUs (AMD EPYC), summing to 31 s.", "Our DFT code, HSE06 single point with band energies (10 atoms, 72 k-points, bands at 1 k-point): 69 s on 16 vCPUs (AMD EPYC).", "Our DFT code, r²SCAN single point with band energies (10 atoms, 72 k-points, bands at 4 k-points): 5 s on 4 vCPUs (AMD EPYC).", "Our DFT code, r²SCAN DFPT Γ-point phonons, permittivity and Born charges with their ground state (10 atoms, 144 k-points, 1,125-point k-mesh for the density and further k-points of its own for the field's response): 2.6 min on 16 vCPUs (AMD EPYC).", "pydefect, finite-size charge corrections, 5 runs: 2 s each on 4 vCPUs (Intel Xeon), summing to 10 s.", "Its runs, timed or not, include those on the perfect crystal, and any on an element, but not those behind its hull of competing phases."]}}